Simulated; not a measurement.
{"formula": "AlSiS3", "space_group": "P-31m", "property": "refractive index and optical absorption", "method": {"name": "r²SCAN+rVV10 by independent particles, moved to HSE06's gap, without excitons, local fields, phonons or spin–orbit coupling", "program": "dft", "known_error": "In our tests on 54 crystals with direct gaps over 1.2 eV, it missed the refractive index measured below the gap by 3% on average, while Abbe numbers were about a quarter too high, and absorption near the edge was often only half the measured."}, "notes": ["Local fields would lower the index and the absorption most for light polarised perpendicular to its layers. In our tests on four layered semiconductors, that index less the one within the layers was 0.2 to 0.6 too high, so a large birefringence may be half the real one, and a small one many times too small or of the wrong sign.", "The onsets share the error of HSE06's gap. In our tests on 150 semiconductors to which it gave 1 to 4 eV, HSE06 missed the measured gap by 0.3 eV on average, and was up to about 1 eV too narrow in ionic ones.", "Coordinates of k are in the reciprocal axes of the conventional cell.", "The remaining notes are on the crystal's structure and ground state.", "The gap in r²SCAN+rVV10 is typically 20 to 30% too narrow, by our tests."], "structure": {"cell": {"a": 5.94, "c": 6.411}, "sites": [["Al", "2c", "1/3", "2/3", 0], ["Si", "2e", 0, 0, 0.1718], ["S", "6k", 0.3525, 0, 0.2398]], "relaxed_in": "r²SCAN+rVV10", "starting_structure": "a calculated one from the Alexandria database"}, "values": {"refractive_index_at_long_wavelengths": 2.45, "electronic_permittivity": 6.01, "refractive_index_at_589_nm": 2.56, "refractive_index_at_589_nm_by_polarisation": {"across c": 2.68, "along c": 2.32}, "birefringence_at_long_wavelengths": 0.297, "birefringence_at_589_nm": 0.351, "abbe_number": 17, "onset_of_direct_absorption_at_1_per_μm_eV": 3.56, "onset_above_band_gap_eV": 0.46, "onset_of_direct_absorption_at_10_per_μm_eV": 3.89, "direct_absorption_at_589_nm_per_μm": 0, "efficiency_of_an_ideal_solar_cell_0.5_μm_thick_by_direct_absorption_percent": 1.3}, "ground_state": {"method": "r²SCAN+rVV10", "program": "dft", "energy_above_hull_meV_per_atom": 47, "magnetic_order": "none"}, "notes_on_the_results": {"notes": ["Every transition is moved up by 0.59 eV, which makes the least direct gap 3.24 eV, as in HSE06. The band gap in HSE06 is 3.11 eV, and without phonons nothing is absorbed between the two.", "The transition across r²SCAN+rVV10's least direct gap, at a point near k = (0.33, 0.33, 0.25), is weak: its Kane energy 2|p|²/m is 0.16 eV, as a mean over polarisations (0.00 across c and 0.47 along c). The first transition at that point whose mean Kane energy is 1 eV or more lies 0.59 eV higher.", "Direct absorption that is under 1 per μm, but can still matter in a thick piece, begins at the least direct gap of 3.24 eV.", "Some polarisation reaches 1 per μm at 3.31 eV, and at 3.57 eV all of them do, a spread of 0.26 eV. By axis, it is first reached at 3.57 eV across c and 3.31 eV along c. In between, the strongest absorption falls back to 1.3 per μm, at 3.56 eV.", "Up to 10 eV, the mean ε₂, smoothed, has peaks of 12 at 6.5 eV and 12 at 7.6 eV.", "Sunlight (AM1.5G) offers 1.3 mA/cm² above the band gap of 3.11 eV, of which a film 500 nm thick on a mirror, with no reflection at its front, absorbs 0.5 by direct transitions. With only the radiative loss of a perfect absorber with that gap, a film's efficiency would be 1.3%.", "The remaining notes are on the crystal's structure and ground state.", "An estimate puts this formula's other structure higher. It rests on a stored DFT result in the DFT code's r²SCAN, shifted by a fit to the scale of the DFT code's r²SCAN+rVV10. Only the shift depends on a structure that a learned potential relaxed."]}, "run_times": {"this_property": ["HSE06 single point with band energies (10 atoms, 4×4×4 k-mesh, bands at 3 k-points): 18 s on 16 vCPUs (AMD EPYC).", "r²SCAN+rVV10 single point with independent-particle optics, 2 runs (10 atoms, 5×5×5 k-mesh): 11 s (1 k-point for the optics, 19 empty bands) and 2.0 min (39 empty bands) on 4 vCPUs (AMD EPYC).", "Together these used 14 vCPU-minutes."]}}